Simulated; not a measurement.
{"formula": "Be2Sn2AsP3", "space_group": "C2", "property": "Pockels effect", "method": {"name": "r²SCAN perturbation theory for χ⁽²⁾, the Raman tensors, the Born charges and the vibrations at Γ, in a clamped cell at 0 K and at low optical frequency", "program": "The DFT code, with our own scripts for combining those by Veithen, Gonze and Ghosez's formula", "known_error": "In our tests on three crystals whose gaps in r²SCAN are under 1.5 eV, CdSe's r was 0.9 times the measured one, GaAs's 1.4 times, and CuCl's had the wrong sign."}, "notes": ["r is in Voigt's notation, with x along a, y along b and z normal to both. Symmetry gives the entries that aren't listed, and all change sign in the inverted crystal.", "Each largest value is over all polarisations of the light and directions of the field. The field's sense, which isn't given, is the one that makes r positive, and its parts' signs follow that.", "A field E changes the refractive index n by −n³rE/2.", "A direction in square brackets is a lattice vector's.", "The electrons' and the ions' parts are given for the six largest entries only.", "The values leave out spin–orbit coupling."], "values": {"largest_r_pm_per_V": 1.29, "largest_n3r_pm_per_V": 43.3, "largest_n3r_over_the_permittivity_along_the_field_pm_per_V": 3.56, "of_the_largest_r": {"light_polarised": "at θ = 57° from z and φ = 123° from x", "field": "at θ = 70° from z and φ = −9° from x", "electrons_part_pm_per_V": 1.19, "ions_part_pm_per_V": 0.1, "clamped_permittivity_along_the_field": 12.1, "vibrations_that_give_most": [{"frequency_cm-1": 143, "part_pm_per_V": 0.6, "kinetic_energy": "57% on As and 28% on Sn"}, {"frequency_cm-1": 184, "part_pm_per_V": 0.46, "kinetic_energy": "55% on P, 19% on Sn, 16% on Be and 10% on As"}, {"frequency_cm-1": 347, "part_pm_per_V": -0.42, "kinetic_energy": "88% on P and 12% on Sn"}]}, "of_the_largest_n3r": {"light_polarised": "along [011]", "field": "at θ = 61° from z and φ = 0° from x", "refractive_index": 3.23, "r_pm_per_V": 1.28, "electrons_part_pm_per_V": 1.22, "ions_part_pm_per_V": 0.06, "vibrations_that_give_most": [{"frequency_cm-1": 143, "part_pm_per_V": 0.73, "kinetic_energy": "57% on As and 28% on Sn"}, {"frequency_cm-1": 347, "part_pm_per_V": -0.5, "kinetic_energy": "88% on P and 12% on Sn"}]}, "r_pm_per_V": {"r61": 0.9, "r43": -0.85, "r41": -0.81, "r32": -0.72, "r12": 0.69, "r52": -0.45, "r63": -0.33, "r22": 0.07}, "electrons_parts_pm_per_V": {"r61": 0.93, "r43": -1.15, "r41": -0.66, "r32": -1.15, "r12": 0.98, "r52": -0.72}, "ions_parts_pm_per_V": {"r61": -0.03, "r43": 0.3, "r41": -0.15, "r32": 0.43, "r12": -0.29, "r52": 0.27}, "refractive_indices_for_light_polarised": {"at θ = 78° from z and φ = 0° from x": 3.125, "along b": 3.227, "at θ = 12° from z and φ = 180° from x": 3.239}}, "structure": {"cell": {"a": 12.241, "b": 5.459, "c": 5.459, "beta": 116.31}, "sites": [["Be", "4c", 0.1285, 0, 0.3872], ["Sn", "4c", 0.1259, 0.5118, 0.872], ["As", "2a", 0, 0.2001, 0], ["P", "2b", 0, 0.8081, 0.5], ["P", "4c", 0.2499, 0.2562, 0.7005]], "relaxed_in": "r²SCAN", "starting_structure": "a calculated one from the Open Quantum Materials Database"}, "ground_state": {"method": "r²SCAN", "program": "dft", "energy_above_hull_meV_per_atom": 6, "magnetic_order": "none"}, "notes_on_the_results": {"notes": ["The electrons' response keeps r²SCAN's own gap, which is about 1.1 eV on its k-mesh, though a mesh can miss the band edges. The cell is clamped, as above its acoustic resonances, so the part that a piezoelectric strain adds is left out.", "The ratio of n³r to the clamped permittivity along the field is largest for about the same light and field as n³r.", "The remaining notes are on the crystal's structure and ground state.", "At its size, the gap in r²SCAN is typically 20 to 40% too narrow, by our tests, and can be under half the real one."]}, "run_times": {"this_property": ["r²SCAN DFPT Raman tensors and χ⁽²⁾ with their ground state (8 atoms, 5×5×5 k-mesh, 9×9×9 k-mesh for the density and further k-points of its own for the field's response): 7.4 min on 16 vCPUs (AMD EPYC).", "r²SCAN DFPT Γ-point phonons, permittivity and Born charges with their ground state (8 atoms, 128 k-points, 432-point k-mesh for the density and further k-points of its own for the field's response): 77 s on 16 vCPUs (AMD EPYC).", "Together these used 2.3 vCPU-hours."]}}